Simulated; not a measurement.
{"formula": "FrPrTe2", "space_group": "R-3m", "property": "refractive index and optical absorption", "method": {"name": "r²SCAN+rVV10 by independent particles, moved to HSE06's gap, without excitons, local fields, phonons or spin–orbit coupling", "program": "our DFT code", "known_error": "We have no test with 4f electrons held in the core, and in our tests on 54 other crystals with direct gaps over 1.2 eV, it missed the refractive index measured below the gap by 3% on average."}, "notes": ["The 4f electrons of Pr are held in the core, so every transition from or to them is missing, and the real crystal can absorb light below these onsets.", "The onsets share the error of HSE06's gap. In our tests on six semiconductors with 4f electrons in the core, HSE06's gap was narrower than the measured one, mostly an edge of absorption, by 0.35 eV on average and by up to 0.6.", "Coordinates of k are in the reciprocal axes of the conventional cell.", "The remaining notes are on the crystal's structure and ground state.", "Nearly all the compounds of Fr from which the hull is built are copies of like elements' compounds, so a missing competing phase is likelier than usual.", "Pr is calculated as trivalent, with its 4f electrons held in the core, so their moment and levels are left out. Its PAW file is pslibrary's, regenerated with an added f projector that was set by agreement with VASP.", "The gap in r²SCAN+rVV10 is typically 20 to 30% too narrow, by our tests.", "With spin–orbit coupling a gap in r²SCAN+rVV10 is usually too narrow, so it needn't be nearer the real one than the gap without.", "The ground state's values with spin–orbit coupling are our DFT code's without it, plus the changes that VASP finds in r²SCAN, since our DFT code can't add it with our PAW files that hold 4f electrons in the core."], "caution": "Some of these results are doubtful; see the notes after them.", "structure": {"cell": {"a": 4.662, "c": 27.198}, "sites": [["Fr", "3a", 0, 0, 0], ["Pr", "3b", 0, 0, 0.5], ["Te", "6c", 0, 0, 0.2315]], "relaxed_in": "r²SCAN+rVV10", "starting_structure": "a guess, made by putting other elements into another crystal's structure, with its cell estimated from like compounds, by learned potentials and a fit to DFT's volumes"}, "values": {"refractive_index_at_long_wavelengths": 2.48, "electronic_permittivity": 6.17, "refractive_index_at_589_nm": 2.82, "refractive_index_at_589_nm_by_polarisation": {"across c": 2.88, "along c": 2.69}, "birefringence_at_long_wavelengths": 0.101, "birefringence_at_589_nm": 0.193, "abbe_number": null, "onset_of_direct_absorption_at_1_per_μm_eV": 2.58, "onset_above_band_gap_eV": 0.69, "onset_of_direct_absorption_at_10_per_μm_eV": 2.67, "direct_absorption_at_589_nm_per_μm": 0, "efficiency_of_an_ideal_solar_cell_0.5_μm_thick_by_direct_absorption_percent": 7.5}, "ground_state": {"method": "r²SCAN+rVV10", "program": "our DFT code", "energy_above_hull_meV_per_atom": 0, "magnetic_order_without_4f_moments": "none"}, "notes_on_the_results": {"notes": ["Every transition is moved up by 0.44 eV, which makes the least direct gap 2.58 eV, as in HSE06. The band gap in HSE06 is 1.89 eV, and without phonons nothing is absorbed between the two.", "The transition across r²SCAN+rVV10's least direct gap, at the zone-boundary point k = (0, 0.5, 1), is allowed: its Kane energy 2|p|²/m is 1.57 eV, as a mean over polarisations (2.4 across c and 0.00 along c). Another strong transition lies only 0.05 eV higher, and isn't counted.", "The polarisations' onsets lie close together: their spread, from where one reaches 1 per μm to where all do, is 0.04 eV.", "Up to 10 eV, the mean ε₂, smoothed by 0.1 eV, has peaks of 9.7 at 3.1 eV and 8.8 at 5.3 eV.", "The mean index rises by 0.5612 from 656 to 486 nm, for an Abbe number of 3.2, which doesn't count, since the crystal absorbs at or near those wavelengths.", "Sunlight (AM1.5G) offers 17.1 mA/cm² above the band gap of 1.89 eV, of which a film 500 nm thick on a mirror, with no reflection at its front, absorbs 5.2 by direct transitions. With only the radiative loss of a perfect absorber with that gap, a film's efficiency would be 7.5%. With so indirect a gap a real film also absorbs with a phonon's help, as silicon does, and could be far more efficient.", "Spin–orbit coupling, which is left out, narrows the least direct gap by an estimated 0.29 eV, and may move the onsets by as much.", "The remaining notes are on the crystal's structure and ground state.", "The ground state's band edges weren't searched for again with spin–orbit coupling, so its gap with that may be too wide."]}, "run_times": {"this_property": ["Our DFT code, HSE06 single point with band energies (4 atoms, 50 k-points, bands at 2 k-points): 61 s on 16 vCPUs (Intel Xeon).", "Our DFT code, r²SCAN+rVV10 single point with independent-particle optics, 2 runs (4 atoms, 100 k-points): 33 s (1 k-point for the optics, 15 empty bands) and 9.7 min (34 empty bands, k·p interpolation between the k-points) on 4 vCPUs (Intel Xeon).", "Together these used 57 vCPU-minutes."]}}